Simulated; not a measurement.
{"formula": "YMgInTe3", "space_group": "Cmcm", "property": "surface energy and band edges", "of": {"face": "(1 3 0)", "termination": "Mg, with In at 0.42 Å beneath it as cut"}, "method": {"name": "r²SCAN+rVV10 on a slab, with HSE06 for the band edges that are marked so", "program": "dft", "known_error": "In our tests on ten faces, ionisation energies were on average 0.4 eV off in HSE06 and 0.8 in r²SCAN, and up to 1.1 and 1.7 too low (MgO), and seven faces' affinities 0.3 and 0.4 eV off on average, and up to 0.9 and 1.2; the surface energy is untested."}, "notes": ["The cut breaks 5.1 In–Te (3.45 to 3.57 Å), 3.4 Y–Te (3.10 Å) and 1.7 Mg–Te (2.80 Å) bonds per nm², for the two new faces together.", "The slab is bare and stoichiometric. A learned potential (PET-OMat) chose its cut and starting positions, from which r²SCAN+rVV10 relaxed it, with its middle held. A reconstruction may have been missed.", "The values leave out spin–orbit coupling.", "The remaining notes are on the crystal's structure and ground state.", "The gap in r²SCAN+rVV10 is typically 20 to 30% too narrow, by our tests."], "values": {"surface_energy_J_per_m2": 0.44, "ionisation_energy_eV": 4.58, "electron_affinity_eV": 3.24, "ionisation_energy_hse06_eV": 4.69, "electron_affinity_hse06_eV": 3.07, "gap_at_face_eV": 1.33, "tensile_surface_stress_averaged_over_directions_N_per_m": 0.2, "outer_atoms_move_out_from_slab_middle_A": {"Mg": -0.27}}, "structure": {"cell": {"a": 4.444, "b": 14.933, "c": 11.675}, "sites": [["Y", "4a", 0, 0, 0], ["Mg", "4c", 0, 0.4628, 0.25], ["In", "4c", 0, 0.7542, 0.25], ["Te", "4c", 0, 0.0774, 0.25], ["Te", "8f", 0, 0.3616, 0.0539]], "relaxed_in": "r²SCAN+rVV10", "starting_structure": "a calculated one from the Open Quantum Materials Database", "slab": {"atoms": 72, "thickness_A": 19.9, "surface_cell": {"a": 10.01, "b": 11.68, "gamma": 90.0}}}, "ground_state": {"method": "r²SCAN+rVV10", "program": "dft", "energy_above_hull_meV_per_atom": 65, "magnetic_order": "none"}, "run_times": {"this_property": ["The learned potential PET-OMat, first guess at the structure, which DFT may not use (12 atoms): 9 s on 4 vCPUs (AMD EPYC).", "The learned potential PET-OMat, screening and relaxations of candidate slabs, 4 runs (at most 128 atoms): from 71 s (1 face) to 4.2 min (14 faces) on 16 vCPUs, summing to 8.9 min.", "r²SCAN+rVV10 relaxation in a fixed cell, 6 runs (cell with vacuum): from 26 s (36 atoms, 8 k-points, 4 steps) to 82 s (72 atoms, 4 k-points, 7 steps) on 16 vCPUs (AMD EPYC), summing to 4.5 min.", "r²SCAN+rVV10 single point, 6 runs: from 12 s (12 atoms, 32 k-points) to 54 s (24 atoms, 10 k-points, cell with vacuum) on 4 vCPUs (AMD EPYC), summing to 2.5 min.", "r²SCAN+rVV10 single point, 8 runs (cell with vacuum): from 13 s (36 atoms, 3 k-points) to 53 s (60 atoms, 10 k-points) on 16 vCPUs (AMD EPYC), summing to 4.0 min.", "r²SCAN+rVV10 single point with band energies, 3 runs (cell with vacuum): from 35 s (36 atoms, 10 k-points, bands at 21 k-points) to 94 s (72 atoms, 4 k-points, bands at 12 k-points) on 16 vCPUs (AMD EPYC), summing to 3.5 min.", "r²SCAN+rVV10 single point with band energies, 2 runs (12 atoms, bands at 1 k-point): 10 s (24 k-points) and 13 s (48 k-points) on 4 vCPUs (AMD EPYC).", "HSE06 single point with band energies (12 atoms, 48 k-points, bands at 2 k-points): 24 s on 32 vCPUs (AMD EPYC).", "HSE06 single point, 3 runs (cell with vacuum): from 51 s (24 atoms, 6 k-points) to 2.7 min (48 atoms, 4 k-points) on 16 vCPUs (AMD EPYC), summing to 4.5 min.", "Together these used 7.2 vCPU-hours.", "These runs were for 4 cuts of its faces together."]}}